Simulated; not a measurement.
{"formula": "NH4BF4", "space_group": "Pnma", "property": "spin–orbit splittings at the band edges", "method": {"name": "r²SCAN with spin–orbit coupling", "program": "dft", "known_error": "In our tests on 11 semiconductors with no atom heavier than tellurium, r²SCAN's split-off energies were typically 5% under the measured ones (in Carrier and Wei, arXiv:cond-mat/0403409), while its gaps are usually too narrow, and its spin splittings have had only one test against measurement (Sakano et al., arXiv:1205.3005)."}, "notes": ["The bands, and so the gap, were made self-consistent with spin–orbit coupling, with no atom moved.", "The crystal has an inversion, which with time reversal keeps every level twofold, so no band's spins are split.", "The remaining notes are on the crystal's structure and ground state.", "In a crystal of molecules, the gap in r²SCAN+rVV10 was typically 35 to 45% narrower than by G₀W₀ in our tests."], "caution": "The crystal's structure or ground state is in some doubt; see the notes after the results.", "values": {"r²SCAN_gap_without_the_coupling_eV": 8.79, "r²SCAN_gap_with_the_coupling_eV": 8.78, "valence_top_at": "Γ", "conduction_bottom_at": "Γ", "valence_spin_splitting_meV": 0, "valence_spin_splitting_coefficient_α_eV_Å": 0, "conduction_spin_splitting_meV": 0, "conduction_spin_splitting_coefficient_α_eV_Å": 0}, "structure": {"cell": {"a": 8.275, "b": 5.895, "c": 6.916}, "sites": [["N", "4c", 0.1792, 0.25, 0.1826], ["H", "4c", 0.2149, 0.25, 0.3244], ["H", "4c", 0.2786, 0.25, 0.0952], ["H", "8d", 0.1106, 0.1091, 0.156], ["B", "4c", 0.089, 0.25, 0.6934], ["F", "4c", 0.2351, 0.25, 0.5897], ["F", "4c", 0.4592, 0.25, 0.936], ["F", "8d", 0.0829, 0.0565, 0.8113]], "relaxed_in": "r²SCAN+rVV10", "starting_structure": "a measured one from the Crystallography Open Database"}, "ground_state": {"method": "r²SCAN+rVV10", "program": "dft", "energy_above_hull_meV_per_atom": 0, "magnetic_order": "none"}, "notes_on_the_results": {"notes": ["Without the coupling, neither edge is a threefold level that lies clear of the other bands, so no split-off energy is given.", "The remaining notes are on the crystal's structure and ground state.", "The crystal's relaxation moved far from the starting structure.", "Its volume ends 10% smaller and its cell's a ends 9% shorter than in the measured structure from which it began. The calculation leaves out thermal and zero-point expansion."]}, "run_times": {"this_property": ["r²SCAN single point (40 atoms, 36 k-points): 12 s on 4 vCPUs (AMD EPYC).", "r²SCAN single point (40 atoms, 120 k-points): 10 s on 16 vCPUs (AMD EPYC).", "r²SCAN single point with band energies (40 atoms, 36 k-points, bands at 55 k-points): 12 s on 16 vCPUs (AMD EPYC).", "r²SCAN single point with band energies (40 atoms, 36 k-points, bands at 4 k-points): 10 s on 4 vCPUs (AMD EPYC).", "r²SCAN+SOC single point with band energies (40 atoms, 36 k-points, with a search for the band edges over many further k-points): 16 s on 16 vCPUs (AMD EPYC).", "Together these used 12 vCPU-minutes."]}}